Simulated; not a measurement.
{"formula": "PbMgCoF6", "space_group": "P-31c", "property": "effective masses", "method": {"name": "r²SCAN+U without spin–orbit coupling or phonons, as the bare bands' conductivity masses, averaged over each edge's carriers at 300 K", "program": "The DFT code and BoltzTraP2 26.3.1"}, "notes": ["A carrier's mass is the harmonic mean over directions.", "The distance to the next band is the least at one k-point, among the states within 0.1 eV of the edge.", "A density-of-states mass is that of one band with both spins which would hold as many carriers.", "Spin–orbit coupling on its heavy atoms can change the masses markedly.", "The moments are held in their order, which a real crystal may have lost at 300 K. Another order, even of nearly the same energy, can halve or double a heavy mass.", "Values are capped at 50 mₑ. A heavier mass is only rough, and the interpolation's noise can make it far too light.", "These masses can depend strongly on the U, and with the same U two codes differed by a quarter in one of our tests. Real carriers in such a crystal may hop as small polarons, which are left out.", "Coordinates of k are in the reciprocal axes of the conventional cell.", "The remaining notes are on the crystal's structure and ground state.", "In our tests on five chlorides and bromides, the gap in r²SCAN with a U was up to 1.5 eV too narrow. We have tested no fluoride, whose gap may be several eV too narrow.", "r²SCAN+U can choose the wrong magnetic order, or give one to a crystal that really has none."], "caution": "Some of these results are doubtful; see the notes after them.", "values": {"electron_mass_mₑ": "over 50", "electron_masses_by_direction_mₑ": {"in the ab plane": "over 50", "along c": "over 50"}, "electron_density_of_states_mass_mₑ": 26, "effective_density_of_conduction_states_at_300_K_per_cm3": 3.3e+21, "conduction_bottom_at": "Γ", "distance_to_the_next_conduction_band_of_its_spin_eV": 0.0, "distance_to_the_conduction_bottom_of_the_other_spin_eV": 0.57, "hole_mass_mₑ": 4.6, "hole_masses_by_direction_mₑ": {"in the ab plane": 5.6, "along c": 3.3}, "hole_density_of_states_mass_mₑ": 3.9, "effective_density_of_valence_states_at_300_K_per_cm3": 1.9e+20, "valence_top_at": "near k = (0.66, −0.33, 0.12)", "distance_to_the_next_valence_band_of_its_spin_eV": 0.05, "distance_to_the_valence_top_of_the_other_spin_eV": 0.54}, "structure": {"cell": {"a": 5.337, "c": 10.42}, "sites": [["Pb", "2b", 0, 0, 0], ["Mg", "2c", "1/3", "2/3", 0.25], ["Co", "2d", "2/3", "1/3", 0.25], ["F", "12i", 0.0079, 0.3696, 0.1458]], "relaxed_in": "r²SCAN+U (U = 2.3 eV on Co)", "starting_structure": "a calculated one from the Alexandria database"}, "ground_state": {"method": "r²SCAN+U", "program": "dft", "energy_above_hull_meV_per_atom": 25, "magnetic_order": "ferromagnetic", "kind_of_order_is_decided_in_this_method": false}, "notes_on_the_results": {"notes": ["Electrons, whose edge lies at Γ: 510 mₑ in the ab plane and 550 along c, with a harmonic mean of 520. Their density-of-states mass, that of one band with both spins which would hold as many carriers as all their valleys do, is 25.9 mₑ. At the edge's own wavevector, the next band of its spin lies 0.02 eV higher. Among the states within 0.1 eV of the edge, that vertical distance falls to zero. The other spin's edge lies about 0.57 eV higher.", "A check of the slopes at some points suggests that the interpolation makes the electrons about 8% too light.", "The remaining notes are on the crystal's structure and ground state.", "The magnetic order is undecided, since the lowest states are too close to rank with confidence.", "The gap depends on the order: in r²SCAN+U and on the same k-points, another state, with opposed spins and no net moment, has a gap that is 0.09 eV wider."], "on_the_method": {"known_error": "We have no test on magnets or on bands as narrow as its electrons' and holes', whose masses depend strongly on the functional and the U, and whose real carriers often hop as small polarons."}}, "run_times": {"this_property": ["r²SCAN+U single point with band energies, 6 runs (18 atoms, 196 k-points, spin-polarised): from 13 s (bands at 11 k-points) to 77 s (bands at 320 k-points) on 16 vCPUs (Intel Xeon), summing to 3.7 min.", "BoltzTraP2, band interpolation and Boltzmann transport (18 atoms, 7 bands, 135 irreducible k-points): 4 s on 4 vCPUs (Intel Xeon).", "Together these used 60 vCPU-minutes."]}}